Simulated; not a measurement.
{"formula": "KAsO2", "space_group": "Pbcm", "property": "relaxed structure and formation energy", "method": {"name": "r²SCAN", "program": "dft", "known_error": "On oxides and halides in our tests, it missed measured formation enthalpies by 0.07 eV per atom and volumes by 1% on average. Its competing phases and elements may have used any of our builds. Put on one zero, their energies agreed within 0.13 meV per atom in nine of ten, but about one magnetic run in fifty ended in another state."}, "notes": ["A learned potential took the relaxation's first steps, and DFT finished it. No distortion of lower symmetry was looked for, except any that an order of spins or orbitals brings, so the crystal may be unstable against one.", "The hull is built from a list of measured and predicted phases of these elements, in the same method. Most of those were relaxed by a learned potential and then loosely by DFT, which in a few left the potential's cell as it was.", "A label such as O1 counts that element's sites, in the structure's order.", "The formation energy is relative to bcc K, black As (not its usual form) and O₂ molecules.", "The gap in r²SCAN is typically 20 to 30% too narrow, by our tests."], "values": {"formation_energy_eV_per_atom": -1.669, "energy_above_hull_meV_per_atom": 0, "cohesive_energy_eV_per_atom": 4.02, "band_gap_eV": 4.25, "gap_is_direct": false, "least_direct_gap_eV": 4.33, "density_g_per_cm3": 3.37, "volume_Å3_per_atom": 18.01, "magnetic_order": "none", "dimensions_of_bonding": 3, "is_polar": false, "nearest_neighbours_Å": {"As–O": 1.69, "K–O": 2.64}, "neighbours": {"K": "8 O at 2.64 to 3.20 Å, 4 As (3 at 3.52 and 1 at 3.68 Å) and 4 K (2 at 3.55 and 2 at 3.61 Å) [1 more As at 3.83 Å]", "As": "3 O (1 at 1.69 and 2 at 1.85 Å) and 4 K (3 at 3.52 and 1 at 3.68 Å)", "O1": "2 As at 1.85 Å (125° apart) and 4 K (2 at 2.98 and 2 at 3.20 Å)", "O2": "1 As at 1.69 Å and 4 K (1 at 2.64, 1 at 2.75 and 2 at 2.77 Å)"}, "lowest_mixture_of_other_formulas": [{"formula": "K4As2O7", "space_group": "C2/c", "share_of_atoms": 0.65, "formation_energy_eV_per_atom": -1.829, "structure_is_by_analogy": true}, {"formula": "K3As5O9", "space_group": "P31m", "share_of_atoms": 0.283, "formation_energy_eV_per_atom": -1.517, "structure_is_by_analogy": true}, {"formula": "As", "share_of_atoms": 0.067}], "energy_above_that_mixture_meV_per_atom": -50}, "measured": ["Measured at an unlisted temperature: a = 7.151 Å, b = 7.480 Å and c = 5.392 Å (Zeitschrift für Naturforschung B 58, 620, 2003; COD 7222740). The relaxed volume is 0.1% smaller. In the measured cell, the relaxed fractional coordinates put every atom within 0.03 Å of its measured place.", "Measured: volume 18.03 Å³/atom (diffraction)."], "structure": {"cell": {"a": 7.189, "b": 7.434, "c": 5.393}, "sites": [["K", "4d", 0.1351, 0.0947, 0.25], ["As", "4d", 0.3535, 0.6245, 0.25], ["O", "4c", 0.765, 0.25, 0], ["O", "4d", 0.2133, 0.4423, 0.25]], "relaxed_in": "r²SCAN", "before_relaxation": {"source": "a measured one from the Crystallography Open Database", "space_group": "Pbcm", "cell": {"a": 7.151, "b": 7.48, "c": 5.392}, "sites": [["K", "4d", 0.1346, 0.0972, 0.25], ["As", "4d", 0.3566, 0.6258, 0.25], ["O", "4c", 0.7623, 0.25, 0], ["O", "4d", 0.2174, 0.4427, 0.25]]}}, "notes_on_the_results": {"notes": ["Through its 3 O, As shares corners with 2 As (As–O–As 125°). That count leaves out K.", "Learned potentials relaxed some other structures of this formula and put them higher, and DFT didn't calculate them. The nearest is in space group C2/c, and is estimated to lie about 70 meV per atom higher.", "The relaxed crystal is itself among the listed phases, one from the Materials Project, and the Materials Project or the COD lists a sample in its space group.", "No moments survive from a start with parallel spins.", "The band gap is indirect, from a point near k = (0.5, 0.01, 0.43) to the zone-boundary point k = (0.5, 0, 0). The least direct gap lies at a point near k = (0, 0, 0.4). Here k is in the reciprocal axes of the conventional cell."]}, "run_times": {"relaxation_and_ground_state": ["r²SCAN single point (16 atoms, 36 k-points, spin-polarised): 13 s on 4 vCPUs (AMD EPYC).", "r²SCAN relaxation (16 atoms, 36 k-points, 8 steps): 14 s on 4 vCPUs (AMD EPYC).", "r²SCAN relaxation (16 atoms, 144 k-points, 2 steps): 7 s on 16 vCPUs (AMD EPYC).", "r²SCAN single point with band energies (16 atoms, 54 k-points, bands at 72 k-points): 7 s on 16 vCPUs (AMD EPYC).", "r²SCAN single point with band energies, 3 runs (16 atoms, 54 k-points): from 9 s (bands at 10 k-points) to 12 s (bands at 31 k-points) on 4 vCPUs (AMD EPYC), summing to 32 s.", "Together these used 7.7 vCPU-minutes."]}}